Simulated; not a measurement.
{"formula": "Ba3GeS5", "space_group": "Pnma", "property": "the band gap as a Kohn–Sham gap plus an explicit derivative discontinuity", "method": {"name": "the GLLB-SC potential, starting from the crystal as relaxed in r²SCAN+rVV10", "program": "GPAW 26.7.0", "run_in": "GLLB-SC", "in_general": "Kuisma and colleagues' potential (2010) models exact exchange, and jumps when an electron is added. It runs self-consistently on the ground state's structure, in any antiferromagnetic order, without spin–orbit coupling. Against measured gaps (Tran and Blaha's list, 2017), at measured cells, ours err by 0.35 eV without bias for 29 common s–p semiconductors. They average 0.8 eV too high for 19 wide-gap insulators, and 0.9 too low for four copper(I) compounds. GPAW gives the levels and the discontinuity, and our own scripts find the band edges. Any check in JDFTx uses pseudopotentials from an atomic solver of our own, since it can't read GPAW's files."}, "values": {"band_gap_in_GLLB-SC_in_eV": 3.85, "excess_of_the_least_direct_gap_over_the_band_gap_in_GLLB-SC_in_eV": 0.09}, "structure": {"cell": {"a": 12.001, "b": 9.564, "c": 8.599}, "sites": [["Ba", "4c", 0.0203, 0.25, 0.1128], ["Ba", "8d", 0.182, 0.0179, 0.5761], ["Ge", "4c", 0.4008, 0.25, 0.8054], ["S", "4c", 0.2188, 0.25, 0.8493], ["S", "4c", 0.2657, 0.25, 0.3182], ["S", "4c", 0.4988, 0.25, 0.0201], ["S", "8d", 0.0557, 0.5593, 0.1801]], "relaxed_in": "r²SCAN+rVV10", "starting_structure": "a measured one from the Crystallography Open Database"}, "notes_on_the_results": {"notes": ["Band gap in GLLB-SC, by GPAW, on the structure that r²SCAN+rVV10 gave: 3.85 eV, indirect, from Γ to a point near k = (0, 0, 0.42). The least direct gap is 3.94 eV, at a point near k = (0, 0, 0.3). Here k is in the reciprocal axes of the conventional cell.", "The Kohn–Sham levels lie 2.79 eV apart, and the derivative discontinuity raises the empty ones by 1.06 eV.", "Band gap in r²SCAN+rVV10 itself, by our DFT code in the ground state: 2.51 eV, indirect, from Γ to a point near k = (0, 0, 0.42)."]}, "run_times": {"this_calculation": ["GPAW, GLLB-SC ground state and band-edge search (36 atoms, 12 k-points): 3.4 h on 16 vCPUs (AMD EPYC)."]}}